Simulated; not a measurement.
{"formula": "Sc2GeTe4", "space_group": "C2/m", "property": "point defect", "of": {"defect": "Pm on Sc's site"}, "method": {"name": "r²SCAN+rVV10 supercell at one k-point, searched from several starting structures in PBEsol, corrected for its size, and set against HSE06's band edges, with the 4f electrons of Pm held in the core, as many as Pm³⁺ has", "program": "VASP 6.6.1, with our DFT code for the band edges and the permittivity, and pydefect 0.10.1 for the correction", "known_error": "This sort of defect wasn't checked systematically, but donors' levels deeper than 0.1 eV were 0.4 eV from measured ones on average, and anion vacancies' 0.6 eV; any level at which the 4f shell of Pm gains or loses an electron is missing, and so is any charge that needs one; formation energies were 0.5 eV off for Schottky and Frenkel pairs, nearly all in halides, and a like calculation of neutral oxygen vacancies was 0.8 eV off."}, "notes": ["Charges from +2 to −2 were calculated, in a supercell of 56 atoms whose images lie 11.0 Å apart. There, at one mean-value k-point, away from Γ, VASP relaxed 15 defect structures with PBEsol, and then, with r²SCAN+rVV10, the best at each charge that the defect held. A relaxation stops, often at its first step in the second functional, once it is predicted to gain under 4 meV more in the first or 8 meV in the second, and that gain is counted. One that runs out of steps may have up to 50 meV left. The size correction (after Kumagai and Oba) uses a static permittivity of 24 to 72 by axis.", "The 4f electrons of Pm are held in the core, so any band edge, level or trapping that they would bring is left out.", "An electron that might trap itself beside it wasn't sought. Only the nearest neighbours are listed, so longer bonds may be left out.", "The remaining notes are on the crystal's structure and ground state.", "With spin–orbit coupling a gap in r²SCAN+rVV10 is usually too narrow, so it needn't be nearer the real one than the gap without."], "caution": "Some of these results are doubtful; see the notes after them.", "values": {"host_band_gap_eV": 0.8, "stable_charges": [0], "transition_levels": [], "formation_energy_with_fermi_level_at_valence_band_top_eV": {"0": 0.56}, "formation_energy_with_fermi_level_in_mid_gap_eV": 0.56, "growth_for_these_energies": {"favours_the_defect": "most", "chemical_potentials_from_elements_at_0_K_eV": {"Pm": -4.22, "Sc": -3.4}, "in_equilibrium_with": ["the phases into which the crystal would decompose, in its place", "elemental Ge", "solid GeTe from Alexandria", "solid Sc₂Te₃ from the Materials Project", "solid PmTe₃ (structure by analogy)"]}}, "structure": {"cell": {"a": 15.418, "b": 4.139, "c": 7.21, "beta": 116.27}, "sites": [["Sc", "4i", 0.2596, 0, 0.2782], ["Ge", "2a", 0, 0, 0], ["Te", "4i", 0.1211, 0, 0.4554], ["Te", "4i", 0.3653, 0, 0.0242]], "relaxed_in": "r²SCAN+rVV10", "starting_structure": "a calculated one from the Alexandria database"}, "ground_state": {"method": "r²SCAN+rVV10", "program": "our DFT code", "energy_above_hull_meV_per_atom": 52, "magnetic_order": "none"}, "notes_on_the_results": {"notes": ["Aligned by the mean electrostatic potential, HSE06's valence-band top lies 0.12 eV below r²SCAN+rVV10's, and its conduction-band bottom 0.21 eV above r²SCAN+rVV10's, whose gap is 0.47 eV with the supercell's settings. These values leave out spin–orbit coupling, which narrows the ground state's gap by 0.12 eV. Unless it is said below, a deep level stays put while those edges move, so its depth changes by that edge's shift.", "The defect is neutral at every Fermi level, with no level in the gap.", "At a charge of 0, it has 6 Te at 3.04 to 3.15 Å and 1 Ge at 3.58 Å, where Sc had 6 Te at 2.87 to 3.00 Å and 1 Ge at 3.60 Å.", "These energies put the crystal 52 meV per atom above its competing phases of other formulas, so it is taken as level with them, which narrows the chemical potentials' range or fixes them.", "No growth is in equilibrium with so unstable a crystal. Its own atoms' chemical potentials are on average 0.05 eV higher than those that are used, and one element's may be many times that, which would shift the formation energies, but not the levels.", "The remaining notes are on the crystal's structure and ground state.", "In r²SCAN+rVV10, a gap as narrow as this crystal's is often half the real one, or less."]}, "run_times": {"this_property": ["Our DFT code, r²SCAN single point, 2 runs (7 atoms): 8 s (48 k-points) and 14 s (200 k-points) on 4 vCPUs.", "Our DFT code, r²SCAN single point with band energies, 3 runs (7 atoms, 135 k-points): from 15 s (bands at 205 k-points) to 39 s (bands at 52 k-points) on 4 vCPUs, summing to 74 s.", "Our DFT code, HSE06 single point with band energies (7 atoms, 80 k-points, bands at 5 k-points): 1.9 min on 16 vCPUs (AMD EPYC).", "Our DFT code, r²SCAN single point with band energies (7 atoms, 108 k-points, bands at 4 k-points): 11 s on 4 vCPUs (AMD EPYC).", "Our DFT code, r²SCAN DFPT Γ-point phonons, permittivity and Born charges with their ground state (7 atoms, 135 k-points, 525-point k-mesh for the density and further k-points of its own for the field's response): 1.7 min on 16 vCPUs (Intel Xeon).", "pydefect, finite-size charge corrections, 12 runs: 2 to 3 s each on 4 vCPUs (AMD EPYC), summing to 25 s.", "Its runs, timed or not, include those on the perfect crystal, and any on an element, but not those behind its hull of competing phases."]}}